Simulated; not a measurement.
{"formula": "Ti2AlGe3", "space_group": "Amm2", "property": "relaxed structure and formation energy", "method": {"name": "r²SCAN", "program": "dft", "known_error": "On alloys and other crystals with few anions or none in our tests, it missed measured formation enthalpies by 0.05 eV per atom and volumes by 1.5% on average. Its competing phases and elements may have used one too. Put on one zero, their energies agreed within 0.13 meV per atom in nine of ten, but about one magnetic run in fifty ended in another state."}, "notes": ["A learned potential took the relaxation's first steps, and DFT finished it. No distortion of lower symmetry was looked for, except any that an order of spins or orbitals brings, so the crystal may be unstable against one.", "The hull is built from a list of measured and predicted phases of these elements, in the same method. Most of those were relaxed by a learned potential and then loosely by DFT, which in a few left the potential's cell as it was.", "In our tests the cohesive energies of 22 transition metals missed by 0.4 eV per atom on average, and a compound carries its elements' errors in proportion.", "The states at the Fermi level are averaged over about 0.1 eV.", "A label such as Ti1 counts that element's sites, in the structure's order.", "The formation energy is relative to ω-Ti (lower in r²SCAN than its usual form), fcc Al and diamond Ge.", "Our list of phases has no other structure of this formula, so none was compared.", "The relaxed crystal is itself among the listed phases, one from the Materials Project."], "structure": {"cell": {"a": 3.672, "b": 3.675, "c": 14.073}, "sites": [["Ti", "2a", 0, 0, 0], ["Ti", "2b", 0.5, 0, 0.1983], ["Al", "2a", 0, 0, 0.3483], ["Ge", "2a", 0, 0, 0.6657], ["Ge", "2b", 0.5, 0, 0.5331], ["Ge", "2b", 0.5, 0, 0.8505]], "relaxed_in": "r²SCAN", "before_relaxation": {"source": "a calculated one from the Materials Project", "space_group": "Amm2", "cell": {"a": 3.674, "b": 3.674, "c": 14.059}, "sites": [["Ti", "2a", 0, 0, 0], ["Ti", "2b", 0.5, 0, 0.1976], ["Al", "2a", 0, 0, 0.3477], ["Ge", "2a", 0, 0, 0.6657], ["Ge", "2b", 0.5, 0, 0.5326], ["Ge", "2b", 0.5, 0, 0.8505]]}}, "values": {"formation_energy_eV_per_atom": -0.473, "energy_above_hull_meV_per_atom": 0, "cohesive_energy_eV_per_atom": 4.57, "band_gap_eV": 0.0, "states_at_fermi_level_per_eV_per_atom": 0.3, "unenhanced_sommerfeld_coefficient_mJ_per_K2_per_mol_of_atoms": 0.71, "density_g_per_cm3": 5.96, "volume_Å3_per_atom": 15.82, "magnetic_order": "none", "dimensions_of_bonding": 3, "is_polar": true, "nearest_neighbours_Å": {"Al–Ge": 2.6, "Ge–Ge": 2.62, "Ti–Ge": 2.64}, "neighbours": {"Ti1": "8 Ge (4 at 2.64, 2 at 2.79 and 2 at 2.97 Å), 2 Al at 2.82 Å and 2 Ti at 3.34 Å", "Ti2": "8 Ge (4 at 2.64, 2 at 2.82 and 2 at 2.96 Å), 2 Al at 2.80 Å and 2 Ti at 3.34 Å", "Al": "8 Ge (4 at 2.60, 2 at 3.16 and 2 at 3.18 Å) and 4 Ti (2 at 2.80 and 2 at 2.82 Å) [distorted cuboctahedron]", "Ge1": "2 Ge at 2.62 Å, 6 Ti (4 at 2.64 and 2 at 2.97 Å) and 2 Al at 3.16 Å", "Ge2": "2 Ge at 2.62 Å, 6 Ti (4 at 2.64 and 2 at 2.96 Å) and 2 Al at 3.18 Å [2 more Ge at 3.16 Å]", "Ge3": "4 Al at 2.60 Å and 4 Ti (2 at 2.79 and 2 at 2.82 Å)"}, "shortest_distances_of_other_pairs_Å": {"Al–Al": 3.67}, "lowest_mixture_of_other_formulas": [{"formula": "Ti5Ge4", "space_group": "Pnma", "share_of_atoms": 0.5, "formation_energy_eV_per_atom": -0.737, "structure_is_from": "the Materials Project"}, {"formula": "Ge", "share_of_atoms": 0.278}, {"formula": "TiAl3", "space_group": "I4/mmm", "share_of_atoms": 0.222, "formation_energy_eV_per_atom": -0.44}], "energy_above_that_mixture_meV_per_atom": -7}, "notes_on_the_results": {"notes": ["No lower state came from starting with parallel spins."]}, "run_times": {"relaxation_and_ground_state": ["The learned potential PET-MAD, first guess at the structure, which DFT may not use (6 atoms): 9 s on 4 vCPUs (AMD EPYC).", "r²SCAN single point, 5 runs (6 atoms): from 8 s (384 k-points, light settings) to 17 s (384 k-points, spin-polarised, light settings) on 4 vCPUs (Intel Xeon), summing to 67 s.", "r²SCAN relaxation, 2 runs (6 atoms): 18 s (400 k-points, 5 steps) and 71 s (896 k-points, 3 steps) on 4 vCPUs.", "r²SCAN single point with band energies (6 atoms, 448 k-points, bands at 369 k-points): 17 s on 4 vCPUs (AMD EPYC 9R45).", "Together these used 12 vCPU-minutes."]}}